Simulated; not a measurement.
{"formula": "Cs2CoBr4Cl2", "space_group": "Immm", "property": "electric field gradients and quadrupole couplings", "method": {"name": "r²SCAN+U+rVV10 (U = 2.3 eV on Co)", "program": "dft", "known_error": "In our tests on 74 crystals, none a known magnet or with a U, 83 quadrupole couplings lay typically 10% from the measured ones, but small ones can be far off, and in four salts with nearly degenerate d orbitals Fe's Mössbauer splittings were mostly 1.6 to 3 times too large."}, "notes": ["The gradients are for atoms at rest. Vzz is the tensor's principal value of largest size. A coupling is the size of eQVzz/h, for the isotope's tabulated quadrupole moment Q (Stone, IAEA, INDC(NDS)-0833, 2021).", "The gradients are those of the magnetic state, whose order, uneven filling of the orbitals or slight distortion can give a site a gradient or an asymmetry that the structure's symmetry forbids. Where it makes a site's atoms differ, the largest is given. An NQR line leaves out the hyperfine field of that order, which would split it.", "The remaining notes are on the crystal's structure and ground state.", "r²SCAN+U+rVV10 can choose the wrong magnetic order, or give one to a crystal that really has none.", "With a U, an order of the d orbitals can distort a crystal far more than it really does."], "caution": "Some of these results are doubtful; see the notes after them.", "structure": {"cell": {"a": 7.058, "b": 7.092, "c": 10.935}, "sites": [["Cs", "4i", 0, 0, 0.2493], ["Co", "2b", 0, 0.5, 0.5], ["Br", "8n", 0.2512, 0.2507, 0], ["Cl", "4j", 0.5, 0, 0.2087]], "relaxed_in": "r²SCAN+U+rVV10 (U = 2.3 eV on Co)", "starting_structure": "a calculated one from the Alexandria database"}, "values": {"sites": {"Cs": {"Vzz_1e21_V_per_m2": 0.16, "asymmetry": 0.94, "isotope": "133Cs", "quadrupole_coupling_size_MHz": 0.013, "highest_NQR_line_MHz": 0.003}, "Co": {"Vzz_1e21_V_per_m2": 10.2, "asymmetry": 0.06, "isotope": "59Co", "quadrupole_coupling_size_MHz": 104, "highest_NQR_line_MHz": 22.3}, "Br": {"Vzz_1e21_V_per_m2": 38.2, "asymmetry": 0.41, "isotope": "79Br", "quadrupole_coupling_size_MHz": 285, "highest_NQR_line_MHz": 146}, "Cl": {"Vzz_1e21_V_per_m2": 20.8, "asymmetry": 0.07, "Vzz_axis": "along c (towards a neighbouring Co)", "isotope": "35Cl", "quadrupole_coupling_size_MHz": 41.0, "highest_NQR_line_MHz": 20.5}}}, "ground_state": {"method": "r²SCAN+U+rVV10", "program": "dft", "energy_above_hull_meV_per_atom": 126, "magnetic_order": "ferromagnetic"}, "notes_on_the_results": {"notes": ["By Löwdin's projections, Cl's p orbital along the axis of Vzz holds 1.61 electrons, and the two across it 1.89 each on average. These counts move charge from anions to cations, so they compare only between sites with like neighbours, and to about 0.03 electron. In our tests such counts followed large changes of a gradient, but not always those of about 10%.", "At Cs, Co and Br, a coarser mesh of k-points may change the gradient by up to a quarter, or by 0.04 × 10²¹ V/m² where it is small.", "Where the asymmetry is near 1, Vzz's sign and axis say little.", "The remaining notes are on the crystal's structure and ground state.", "The crystal's structure is within 0.1 Å of space group I4/mmm.", "The crystal's relaxation began in space group I4/mmm with 9 atoms in the primitive cell, and didn't keep that symmetry.", "The electrons with a U may settle in several states, and this is the lowest that a search found in this cell.", "The crystal comes out as a metal with its U, which suits insulators: a U favours moments, and an order of charges or orbitals that would open a gap can be missed."]}, "run_times": {"this_property": ["r²SCAN+U+rVV10 single point with electric field gradients, 2 runs (9 atoms, spin-polarised): 2.5 min (1,536 k-points) and 2.6 min (9×9×9 k-mesh) on 16 vCPUs (Intel Xeon).", "r²SCAN+U+rVV10 single point (9 atoms, 384 k-points, spin-polarised): 73 s on 16 vCPUs (Intel Xeon).", "Together these used 1.7 vCPU-hours."]}}